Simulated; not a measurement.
{"material": "amorphous Sn₀.₈B₀.₂O₁.₃₈N₀.₃₅ on 4H-SiC", "family": "amorphous insulators on GaN and silicon carbide", "design": {"channel": "4H-SiC", "host": "Sn", "guest": "B", "share": 0.2, "nitrogen": 0.2}, "what": "one cell of amorphous Sn₀.₈B₀.₂O₁.₃₈N₀.₃₅", "formula": "Sn32B8N14O55", "method": "Quenched from the melt with the learned potential PET-MAD, which also gave the vibrations, and relaxed with its cell in r²SCAN (our DFT code). The gap with vibrations is from one snapshot, so its difference from the gap at rest is noisy. A gap is at Γ. It passes over one filled level for every 20 anions, and up to as many empty ones that are spread over fewer than ten atoms. The optical permittivity is from r²SCAN in VASP.", "check_against_measurements": {"summary": "Barriers for holes were compared with 18 photoemission values from three groups, mostly of simple oxides on GaN. A change of insulator within one group's values was 0.63 eV off, against 1.03 eV for predicting no change, but among the metal oxides alone it was hardly better than predicting no change. Barriers for electrons failed the same check (1.6 eV off, no better than no change), and oxynitrides, the interface's own dipole and the other properties are unchecked.", "properties": {"barrier for holes": {"bar": "missed, with an error in a change of 0.63 eV, where 0.5 was allowed and predicting no change gives 1.03", "least_change_taken_as_resolved": "0.65 eV"}}, "failed": {"barrier for electrons": "an error in a change of 1.63 eV, against a bar of 0.50 and 1.60 for predicting no change"}}, "caveats": ["By our own rule, a cell is partly crystallised if its cations' strongest Bragg peak is over half a perfect crystal's. Glassy ones have 0.15 to 0.4 of it, and some lie between.", "The hybrid's gaps of these glasses can miss those of real films by about 2 eV either way. Silica's is 9.9 eV against a measured 8.9 (Afanas'ev and Stesmans, 2000), and MgO's barriers on GaN are 2.3 eV for holes and 0.1 for electrons, against a measured 1.2 and 2.8 (Supardan and colleagues, 2019)."], "caution": "Some of these results are doubtful; see the notes after them.", "quench_ps": 15.3, "partly_crystallised": false, "density_g_cm3": 5.814, "optical_permittivity_zz": 12.82, "gap_ev": {"r2scan": 2.648, "hse06": 3.166, "dielectric_dependent_pbe0": 2.635, "dielectric_dependent_pbe0_with_vibrations": 2.616}, "cations": {"B": {"anions_around": 3.25, "median_bond_angstrom": 1.412}, "Sn": {"anions_around": 5.656, "median_bond_angstrom": 2.107}}, "largest_force_left_ev_angstrom": 0.079, "structure_from_learned_potential": {"lattice_angstrom": [[11.318, 0.0, 0.0], [0.0, 11.318, 0.0], [0.0, 0.0, 11.318]], "sites_fractional": [["Sn", 0.314, 0.7145, 0.5866], ["B", 0.4889, 0.6997, 0.1422], ["Sn", 0.8665, 0.2026, 0.5952], ["O", 0.8716, 0.7918, 0.4995], ["Sn", 0.7977, 0.6547, 0.8035], ["O", 0.1259, 0.7988, 0.3039], ["Sn", 0.8259, 0.9197, 0.6199], ["O", 0.6486, 0.9485, 0.5806], ["O", 0.2645, 0.9103, 0.0064], ["N", 0.574, 0.4035, 0.3241], ["O", 0.2392, 0.7046, 0.7787], ["Sn", 0.3658, 0.3522, 0.9702], ["O", 0.7323, 0.1766, 0.9575], ["N", 0.8392, 0.0725, 0.7195], ["O", 0.3723, 0.7021, 0.1172], ["O", 0.1738, 0.0874, 0.0536], ["Sn", 0.0646, 0.2253, 0.0893], ["O", 0.8114, 0.5098, 0.3045], ["B", 0.5572, 0.8967, 0.098], ["Sn", 0.4509, 0.2803, 0.2719], ["B", 0.6349, 0.133, 0.259], ["Sn", 0.0778, 0.6282, 0.74], ["N", 0.4061, 0.7022, 0.426], ["O", 0.0784, 0.2569, 0.275], ["O", 0.0748, 0.9076, 0.1212], ["N", 0.0921, 0.5216, 0.2056], ["O", 0.2157, 0.3247, 0.6187], ["Sn", 0.9625, 0.4138, 0.2721], ["Sn", 0.1116, 0.305, 0.7723], ["O", 0.5919, 0.1967, 0.1674], ["N", 0.4845, 0.7639, 0.6572], ["Sn", 0.4849, 0.6039, 0.8062], ["N", 0.9139, 0.5547, 0.7112], ["O", 0.3258, 0.3481, 0.3804], ["Sn", 0.6291, 0.4551, 0.1361], ["O", 0.3138, 0.9952, 0.7226], ["Sn", 0.9324, 0.1236, 0.3378], ["O", 0.9791, 0.7688, 0.7845], ["Sn", 0.5724, 0.8655, 0.7822], ["O", 0.8336, 0.0607, 0.4758], ["Sn", 0.7741, 0.0565, 0.0782], ["Sn", 0.4958, 0.5563, 0.3827], ["O", 0.0908, 0.13, 0.7263], ["O", 0.0827, 0.9477, 0.9122], ["O", 0.2353, 0.8791, 0.5108], ["N", 0.5121, 0.0298, 0.797], ["Sn", 0.7223, 0.3947, 0.4353], ["Sn", 0.7931, 0.6807, 0.3699], ["O", 0.8597, 0.4375, 0.5386], ["O", 0.2811, 0.2847, 0.8254], ["O", 0.0172, 0.2209, 0.9136], ["O", 0.0259, 0.927, 0.5994], ["Sn", 0.3424, 0.0413, 0.108], ["O", 0.6613, 0.576, 0.4656], ["O", 0.4456, 0.3854, 0.1231], ["O", 0.1115, 0.474, 0.8455], ["O", 0.0136, 0.2062, 0.488], ["O", 0.1978, 0.346, 0.0425], ["O", 0.7297, 0.0572, 0.2495], ["N", 0.4394, 0.1421, 0.6181], ["O", 0.6231, 0.9679, 0.0216], ["O", 0.2255, 0.114, 0.4768], ["Sn", 0.0884, 0.492, 0.0257], ["O", 0.4744, 0.947, 0.1693], ["O", 0.9287, 0.1218, 0.1504], ["Sn", 0.051, 0.8072, 0.4693], ["Sn", 0.5665, 0.1516, 0.9145], ["Sn", 0.5991, 0.1125, 0.5328], ["N", 0.396, 0.5457, 0.647], ["O", 0.881, 0.7501, 0.2295], ["O", 0.0822, 0.4514, 0.4435], ["O", 0.4734, 0.9664, 0.4523], ["O", 0.8445, 0.288, 0.3304], ["O", 0.8686, 0.9569, 0.9658], ["B", 0.9031, 0.447, 0.6484], ["Sn", 0.3226, 0.0003, 0.3839], ["Sn", 0.9609, 0.0665, 0.8463], ["Sn", 0.55, 0.8098, 0.4889], ["O", 0.9585, 0.3721, 0.0868], ["N", 0.111, 0.6851, 0.0161], ["O", 0.2378, 0.9551, 0.2405], ["O", 0.6628, 0.7961, 0.3605], ["N", 0.7411, 0.8158, 0.7524], ["N", 0.1349, 0.6481, 0.5594], ["O", 0.0403, 0.9792, 0.3321], ["O", 0.5736, 0.778, 0.1007], ["O", 0.536, 0.6082, 0.2102], ["Sn", 0.1744, 0.0205, 0.6197], ["B", 0.4183, 0.0546, 0.7122], ["B", 0.1148, 0.9183, 0.2458], ["Sn", 0.29, 0.7337, 0.9633], ["N", 0.4224, 0.4615, 0.5851], ["O", 0.5035, 0.3105, 0.8444], ["O", 0.8552, 0.6712, 0.9715], ["O", 0.5742, 0.1535, 0.3629], ["N", 0.6968, 0.2633, 0.5652], ["O", 0.998, 0.6349, 0.4021], ["Sn", 0.9705, 0.8033, 0.9578], ["B", 0.0761, 0.5686, 0.4688], ["O", 0.649, 0.5608, 0.8296], ["O", 0.459, 0.7603, 0.8914], ["B", 0.1448, 0.9631, 0.0231], ["Sn", 0.1726, 0.2904, 0.4441], ["Sn", 0.3942, 0.2987, 0.6848], ["Sn", 0.0397, 0.6876, 0.2015], ["O", 0.9495, 0.338, 0.6952], ["O", 0.3501, 0.137, 0.2602], ["O", 0.3698, 0.5292, 0.9218], ["O", 0.4121, 0.1673, 0.0053]]}, "structure_after_r2scan": {"lattice_angstrom": [[10.827, -0.071, 0.732], [-0.071, 11.418, 0.218], [0.732, 0.218, 11.517]], "sites_fractional": [["Sn", 0.3087, 0.7073, 0.5825], ["B", 0.4419, 0.7074, 0.1654], ["Sn", 0.8317, 0.2268, 0.5995], ["O", 0.8758, 0.803, 0.4889], ["Sn", 0.789, 0.6677, 0.8259], ["O", 0.126, 0.8211, 0.317], ["Sn", 0.826, 0.9351, 0.6159], ["O", 0.6438, 0.9238, 0.579], ["O", 0.2845, 0.9279, 0.0122], ["N", 0.587, 0.4136, 0.2973], ["O", 0.2301, 0.7018, 0.7544], ["Sn", 0.4001, 0.332, 0.9448], ["O", 0.7624, 0.1625, 0.9502], ["N", 0.799, 0.091, 0.7292], ["O", 0.3259, 0.7426, 0.1655], ["O", 0.1704, 0.0945, 0.0435], ["Sn", 0.0622, 0.2357, 0.0815], ["O", 0.8328, 0.5278, 0.3286], ["B", 0.5478, 0.8998, 0.1175], ["Sn", 0.4713, 0.2969, 0.2369], ["B", 0.6216, 0.1173, 0.2715], ["Sn", 0.0648, 0.607, 0.7475], ["N", 0.4, 0.6902, 0.4187], ["O", 0.0858, 0.2654, 0.2779], ["O", 0.0845, 0.9134, 0.1391], ["N", 0.1463, 0.5293, 0.1986], ["O", 0.2175, 0.3138, 0.6036], ["Sn", 0.9916, 0.4336, 0.2723], ["Sn", 0.1245, 0.3012, 0.7669], ["O", 0.6263, 0.1876, 0.1735], ["N", 0.487, 0.7365, 0.6466], ["Sn", 0.4593, 0.5998, 0.8002], ["N", 0.8913, 0.547, 0.7274], ["O", 0.3343, 0.3721, 0.3588], ["Sn", 0.6388, 0.5092, 0.1124], ["O", 0.3005, 0.947, 0.7512], ["Sn", 0.9355, 0.1449, 0.3469], ["O", 0.9779, 0.7444, 0.8193], ["Sn", 0.5658, 0.8486, 0.7558], ["O", 0.8034, 0.0822, 0.4852], ["Sn", 0.7657, 0.0626, 0.0996], ["Sn", 0.4527, 0.525, 0.3788], ["O", 0.0917, 0.1207, 0.7344], ["O", 0.1002, 0.9204, 0.9312], ["O", 0.2376, 0.8718, 0.5266], ["N", 0.5041, 0.0083, 0.8027], ["Sn", 0.7044, 0.4088, 0.4304], ["Sn", 0.8508, 0.7027, 0.3428], ["O", 0.8081, 0.4082, 0.5907], ["O", 0.3078, 0.2887, 0.8041], ["O", 0.0159, 0.2262, 0.9158], ["O", 0.0182, 0.9361, 0.6058], ["Sn", 0.3444, 0.0625, 0.0969], ["O", 0.6081, 0.5559, 0.4754], ["O", 0.49, 0.3819, 0.0798], ["O", 0.1179, 0.4671, 0.8438], ["O", 0.0021, 0.2056, 0.4987], ["O", 0.2243, 0.3293, 0.0366], ["O", 0.7045, 0.0304, 0.2751], ["N", 0.4029, 0.1043, 0.6331], ["O", 0.6307, 0.9628, 0.0395], ["O", 0.2395, 0.114, 0.4593], ["Sn", 0.1589, 0.5008, 0.0184], ["O", 0.4642, 0.9668, 0.1898], ["O", 0.9128, 0.1438, 0.1668], ["Sn", 0.0635, 0.8058, 0.4893], ["Sn", 0.6173, 0.1316, 0.8608], ["Sn", 0.5814, 0.0761, 0.5166], ["N", 0.3754, 0.5301, 0.648], ["O", 0.9459, 0.7299, 0.1848], ["O", 0.0741, 0.4511, 0.4464], ["O", 0.4814, 0.9362, 0.4447], ["O", 0.8494, 0.3089, 0.3525], ["O", 0.8822, 0.9633, 0.9907], ["B", 0.8812, 0.4365, 0.6782], ["Sn", 0.3592, 0.0143, 0.353], ["Sn", 0.9278, 0.0861, 0.853], ["Sn", 0.5621, 0.7651, 0.47], ["O", 0.9876, 0.3969, 0.0959], ["N", 0.1355, 0.6923, 0.0013], ["O", 0.2309, 0.993, 0.2469], ["O", 0.6894, 0.7723, 0.3351], ["N", 0.7476, 0.8257, 0.7568], ["N", 0.124, 0.6362, 0.5645], ["O", 0.0157, 0.9911, 0.3378], ["O", 0.5415, 0.7819, 0.1213], ["O", 0.4782, 0.5961, 0.1995], ["Sn", 0.1978, 0.0256, 0.6187], ["B", 0.4034, 0.0254, 0.7358], ["B", 0.1094, 0.9379, 0.2591], ["Sn", 0.2537, 0.8106, 0.8887], ["N", 0.4064, 0.453, 0.5832], ["O", 0.5492, 0.2941, 0.8084], ["O", 0.8058, 0.6904, 0.9943], ["O", 0.5283, 0.1435, 0.3618], ["N", 0.6323, 0.2512, 0.555], ["O", 0.0171, 0.6414, 0.4007], ["Sn", 0.9584, 0.7871, 0.9993], ["B", 0.0736, 0.5671, 0.4727], ["O", 0.6244, 0.5791, 0.848], ["O", 0.4327, 0.7571, 0.88], ["B", 0.1505, 0.9662, 0.0331], ["Sn", 0.1735, 0.29, 0.4427], ["Sn", 0.4503, 0.28, 0.6628], ["Sn", 0.144, 0.7062, 0.1852], ["O", 0.9476, 0.3357, 0.7066], ["O", 0.3521, 0.1692, 0.2314], ["O", 0.3517, 0.5062, 0.9289], ["O", 0.4567, 0.1634, 0.9854]]}, "notes_on_the_results": {"known_limit": "Against 12 measured cases on GaN and SiC, ten of this method's conduction edges were within about 0.8 eV, as often high as low. MgO's was about 3 eV too low, and that of an oxide of Al and Ti 1.5 eV too high. So a change in the barrier for electrons between insulators was no better than predicting none. "}, "run_times": ["r²SCAN and HSE06 on the channel's crystal in our DFT code (8 atoms): 8 s on 16 vCPUs (Intel Xeon).", "melt, quench and vibrations of the glass with PET-MAD, 6 runs (109 atoms): 1,621 to 2,051 s each on 4 vCPUs (Intel Xeon).", "r²SCAN relaxation of the glass in our DFT code, 6 runs (109 atoms): 328 to 994 s each on 16 vCPUs (AMD EPYC).", "levels of the glass in our DFT code, once with HSE06 and twice with dielectric-dependent PBE0, 5 runs (109 atoms): 245 to 490 s each on 16 vCPUs (AMD EPYC, Intel Xeon).", "melt and quench of the insulator on the channel with PET-MAD, 10 runs (288 atoms): 705 to 3,548 s each on 16 vCPUs (AMD EPYC, Intel Xeon).", "r²SCAN relaxation of the stack in our DFT code, 10 runs (384 atoms): 302 to 660 s each on 16 vCPUs (AMD EPYC, Intel Xeon)."]}